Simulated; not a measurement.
{"material": "GaN with Y on 8.33% of the cation sites, as a (0001) film at -3% biaxial strain", "wanted": "its permittivity, stiffness and piezoelectric constants", "series": ["GaN with 4 X on cation sites, in a cell of 48 formula units, as a film at -3% strain: the element X changes", "Wurtzites with 4 Y on cation sites, in a cell of 48 formula units, as a film at -3% strain: the host changes", "GaN with 4 Y on cation sites, in a cell of 48 formula units, as a film: the strain changes", "GaN with n Y on cation sites, in a cell of 48 formula units, as a film at -3% strain: the number n changes"], "method": "Plane-wave PAW DFT in our DFT code, at 0 K, in a neutral periodic cell of 48 formula units, Ga44Y4N48, with a smooth cutoff centred at 570 eV (510 in HSE06). Structures were searched with the learned potential PET-MAD, and relaxed on the forces of r²SCAN+rVV10. The cations are in one fixed quasi-random arrangement. The film is a bulk cell with no surfaces, whose plane is held at this strain from the same composition's stress-free wurtzite phase (positive is tensile). Its height is free. Values in r²SCAN, PBEsol and LDA are each relaxed again in that functional, on its own lattice. Gaps are between the last filled and the first empty level on four k-points that include Γ, after a search for lower electronic states, and HSE06's are on the r²SCAN+rVV10 structures. Optical permittivities and Born charges are by perturbation theory, on k-points that our DFT code refines. The ions' harmonic response, the stiffness and the Berry phases are by finite differences on a shifted 2×2×2 k-mesh.", "definitions": "Permittivities are relative and at fixed strain, stiffnesses are at fixed field, and piezoelectric constants are the proper ones. All are those of one domain, with no part from moving walls, hopping defects or a change of phase. Axis 3 is c, from a cation to the anion that it bonds along c, and the tensors are averaged about it. d33f = e33/C33 and e31f = e31 − e33·C13/C33 are a clamped film's, kt² = e33²/(e33² + ε₀·ε33·C33), and the sound speed is the longitudinal one at open circuit. Stiffnesses are the slopes of the stress in the strained state, and C13 is that of σ3. The effective polar frequency is that at which one vibration with all the Born charges' strength would give the ions' part of the permittivity. The shifts are means along axis 3, for a field or a strain along it, and linearity is tested only there. Coordinations are Hoppe's effective ones.", "known_errors": ["Mean errors of r²SCAN+rVV10 against measurements at room temperature, with marks that were set beforehand: undoped wurtzites' stiffness, 5% on 15 values (mark 10%); undoped wurtzites' piezoelectric constants, 17% on 6 values (mark 20%); undoped wurtzites' static permittivity, 8% on 5 values (mark 15%); d33 in wurtzite alloys other than AlScN, 57% on 4 values (mark 30%), which misses; their gain in d33, 37% on 6 changes with doping (mark 50%); wurtzites' optical permittivity, 12% on 11 values (mark 10%) and 37% on 5 changes with doping (mark 50%), which misses.", "For GaN alone, the sizes were off by these amounts: static permittivity +0 to +1% (2 values); stiffness −2 to +5% (5 values); optical permittivity +1% (1 value).", "Most alloys' measured values are films' or resonators', and laboratories differ by up to about half, so that error may not all be the method's. Strained films, GaN's piezoelectric constants and hosts other than AlN, GaN and ZnO weren't checked against measurements.", "Against denser k-meshes, in three alloys, the semilocal permittivities, stiffnesses and e33 moved by 0.2% at most, and the shears' e by under 2%.", "In 8 polar cells VASP, along our DFT code's patterns of shifts, differed on average by 12.6% in the ions' part of ε33, 1.2% in e33 and 0.3% in C33.", "In 12 nitride alloys, the standard deviation between two or three quasi-random arrangements was 0 to 8% in e33, 1 to 12% in d33f and 0 to 5% in ε33."], "phases": {"wurtzite": {"static_permittivity_33": {"r²SCAN+rVV10": 10.95, "r²SCAN": 11.05, "PBEsol": 11.56, "LDA": 11.12}, "static_permittivity_11": {"r²SCAN+rVV10": 9.54, "r²SCAN": 9.56, "PBEsol": 10.09, "LDA": 9.76}, "optical_permittivity_33": {"r²SCAN+rVV10": 5.78, "r²SCAN": 5.77, "PBEsol": 6.28, "LDA": 6.11}, "optical_permittivity_11": {"r²SCAN+rVV10": 5.42, "r²SCAN": 5.41, "PBEsol": 5.89, "LDA": 5.74}, "e33_C_per_m2": {"r²SCAN+rVV10": 0.6, "r²SCAN": 0.54, "PBEsol": 0.55, "LDA": 0.62}, "e31_C_per_m2": {"r²SCAN+rVV10": -0.73, "r²SCAN": -0.71, "PBEsol": -0.71, "LDA": -0.75}, "e15_C_per_m2": {"r²SCAN+rVV10": -0.53, "r²SCAN": -0.5, "PBEsol": -0.5, "LDA": -0.53}, "d33f_pm_per_V": {"r²SCAN+rVV10": 1.52, "r²SCAN": 1.38, "PBEsol": 1.47, "LDA": 1.56}, "e31f_C_per_m2": {"r²SCAN+rVV10": -0.93, "r²SCAN": -0.88, "PBEsol": -0.89, "LDA": -0.95}, "thickness_coupling_kt2_percent": {"r²SCAN+rVV10": 0.9, "r²SCAN": 0.8, "PBEsol": 0.8, "LDA": 1.0}, "C33_GPa": {"r²SCAN+rVV10": 393, "r²SCAN": 388, "PBEsol": 372, "LDA": 398}, "C11_GPa": {"r²SCAN+rVV10": 358, "r²SCAN": 357, "PBEsol": 339, "LDA": 359}, "C12_GPa": {"r²SCAN+rVV10": 171, "r²SCAN": 167, "PBEsol": 162, "LDA": 174}, "C13_GPa": {"r²SCAN+rVV10": 126, "r²SCAN": 122, "PBEsol": 120, "LDA": 130}, "C44_GPa": {"r²SCAN+rVV10": 74, "r²SCAN": 76, "PBEsol": 71, "LDA": 74}, "sound_speed_along_c_km_per_s": {"r²SCAN+rVV10": 7.95, "r²SCAN": 7.92, "PBEsol": 7.76, "LDA": 7.91}, "gap_eV": {"r²SCAN+rVV10": 2.45, "r²SCAN": 2.45, "PBEsol": 1.98, "LDA": 2.19, "HSE06": 3.33}, "lattice_constants_A": {"r²SCAN+rVV10": [3.135, 5.315], "r²SCAN": [3.142, 5.324], "PBEsol": [3.139, 5.324], "LDA": [3.11, 5.279]}, "what_explains_them_in_r²SCAN+rVV10": {"c_over_a": 1.696, "mean_u": 0.3699, "least_and_most_buckling_of_a_column_A": [0.57, 0.75], "volume_per_cation_site_A3": 22.61, "density_g_per_cm3": 6.266, "by_element": {"Ga": {"coordination": 4.0, "bond_A": 1.926, "bader_charge_e": 1.66, "born_charge_11_33_e": [2.61, 2.78], "shift_against_N_pm_per_MV_per_cm": 0.22, "shift_against_N_pm_per_percent_of_strain": 0.55}, "Y": {"coordination": 4.0, "bond_A": 2.17, "bader_charge_e": 1.98, "born_charge_11_33_e": [3.29, 3.4], "shift_against_N_pm_per_MV_per_cm": 0.33, "shift_against_N_pm_per_percent_of_strain": 3.15}, "N": {"coordination": 3.9, "bond_A": 1.934, "bader_charge_e": -1.69, "born_charge_11_33_e": [-2.67, -2.83]}}, "mean_stress_in_the_plane_GPa": -12.6, "effective_polar_frequency_11_33_per_cm": [567, 537], "ions'_part_of_the_permittivity_33": {"linear": 5.17, "between fields of ±1 MV/cm": 5.17}, "with_the_ions_clamped": {"e33_C_per_m2": -0.99, "C33_GPa": 472}, "ions'_part_of_e33_C_per_m2": {"linear": 1.59, "between strains of ±0.5%": 1.59}}}}, "changes": {"from": "GaN with Y on 8.33% of the cation sites, as a (0001) film at 0% biaxial strain", "the wurtzite phase's static permittivity along c": {"r²SCAN+rVV10": -0.62, "r²SCAN": -0.62, "PBEsol": -0.7, "LDA": -0.66, "methods_agree_on_the_sign": "yes"}, "the wurtzite phase's e33, in C/m²": {"r²SCAN+rVV10": -0.53, "r²SCAN": -0.52, "PBEsol": -0.55, "LDA": -0.56, "methods_agree_on_the_sign": "yes"}, "the wurtzite phase's d33 with its plane clamped, in pm/V": {"r²SCAN+rVV10": -1.87, "r²SCAN": -1.85, "PBEsol": -2.04, "LDA": -1.96, "methods_agree_on_the_sign": "yes"}, "the wurtzite phase's thickness coupling kt², in %": {"r²SCAN+rVV10": -2.7, "r²SCAN": -2.4, "PBEsol": -2.6, "LDA": -2.8, "methods_agree_on_the_sign": "yes"}, "the wurtzite phase's C33, in GPa": {"r²SCAN+rVV10": 60, "r²SCAN": 59, "PBEsol": 59, "LDA": 64, "methods_agree_on_the_sign": "yes"}}, "r²SCAN+rVV10_structure_of_the_wurtzite_phase": {"cell_A": [[9.404, 0.0, 0.0], [0.0, 10.859, 0.0], [0.0, 0.0, 10.63]], "fractional_positions": {"Ga": "0.9983 0.0023 0.9999; 0.1644 0.2507 0.9986; 0.0015 0.1678 0.2497; 0.1598 0.4160 0.2463; 0.9955 0.9993 0.4988; 0.1603 0.2514 0.4986; 0.9995 0.1668 0.7485; 0.1634 0.4172 0.7546; 0.9974 0.5009 0.9995; 0.1637 0.7498 0.0007; 0.0014 0.6674 0.2489; 0.1618 0.9164 0.2448; 0.9942 0.4987 0.5003; 0.1599 0.7534 0.4981; 0.0014 0.6647 0.7495; 0.1609 0.9145 0.7568; 0.3318 0.0005 0.9998; 0.5004 0.2467 0.0071; 0.3290 0.1710 0.2458; 0.5053 0.4103 0.2452; 0.5063 0.2460 0.4916; 0.3298 0.1616 0.7536; 0.3294 0.5029 0.0100; 0.4971 0.7517 0.9943; 0.3291 0.6760 0.2469; 0.4999 0.9208 0.2422; 0.5042 0.7537 0.5072; 0.3282 0.6702 0.7538; 0.5015 0.9165 0.7565; 0.6685 0.0014 0.9986; 0.8330 0.2497 0.9986; 0.6702 0.1642 0.2492; 0.8364 0.4118 0.2503; 0.6746 0.9966 0.4973; 0.8336 0.2487 0.4986; 0.6680 0.1588 0.7457; 0.8388 0.4150 0.7505; 0.6698 0.4996 0.0033; 0.8365 0.7529 0.9951; 0.8384 0.9206 0.2478; 0.6761 0.4968 0.5045; 0.8368 0.7504 0.5071; 0.6706 0.6689 0.7492; 0.8361 0.9174 0.7501", "Y": "0.3366 0.0006 0.5010; 0.5028 0.4069 0.7602; 0.3321 0.5019 0.4890; 0.6652 0.6722 0.2562", "N": "0.0007 0.0051 0.1823; 0.1639 0.2520 0.1805; 0.9981 0.1639 0.4345; 0.1431 0.4092 0.4255; 0.0006 0.0013 0.6839; 0.1671 0.2505 0.6853; 0.9993 0.1674 0.9324; 0.1654 0.4179 0.9393; 0.9968 0.5019 0.1826; 0.1629 0.7504 0.1825; 0.9975 0.6638 0.4348; 0.1484 0.9128 0.4255; 0.0011 0.4988 0.6847; 0.1637 0.7521 0.6838; 0.0003 0.6657 0.9324; 0.1634 0.9164 0.9399; 0.3296 0.0034 0.1865; 0.5016 0.2434 0.1874; 0.3302 0.1868 0.4250; 0.5240 0.4088 0.4282; 0.3294 0.9941 0.7076; 0.4977 0.2244 0.6719; 0.3329 0.1690 0.9375; 0.4968 0.4170 0.9645; 0.3327 0.5023 0.1979; 0.4828 0.7605 0.1719; 0.3343 0.6929 0.4283; 0.5225 0.9089 0.4229; 0.3212 0.5067 0.6943; 0.4983 0.7506 0.6915; 0.3299 0.6670 0.9371; 0.5013 0.9196 0.9379; 0.6700 0.0001 0.1815; 0.8353 0.2474 0.1833; 0.6723 0.1610 0.4323; 0.8347 0.4134 0.4339; 0.6683 0.9935 0.6828; 0.8319 0.2487 0.6837; 0.6655 0.1682 0.9317; 0.8333 0.4155 0.9337; 0.6720 0.4869 0.1819; 0.8503 0.7603 0.1754; 0.6687 0.6649 0.4618; 0.8359 0.9125 0.4330; 0.6830 0.5051 0.6847; 0.8382 0.7523 0.6897; 0.6671 0.6669 0.9363; 0.8338 0.9195 0.9326"}}, "run_times": ["one phase's search with PET-MAD, and its r²SCAN+rVV10 relaxations in our DFT code (96 atoms): 141 s on 4 vCPUs (AMD EPYC).", "one phase's search with PET-MAD, and its r²SCAN+rVV10 relaxations in our DFT code (96 atoms): 112 s on 8 vCPUs (AMD EPYC).", "one phase's r²SCAN+rVV10 relaxations in our DFT code as a clamped film, with starts and steps from PET-MAD (96 atoms): 168 s on 8 vCPUs (AMD EPYC 9755).", "r²SCAN+rVV10 relaxations and responses to fields and strains, for 1 phase, in our DFT code (96 atoms): 6,420 s on 16 vCPUs (Intel Xeon).", "the phases relaxed again in r²SCAN, in our DFT code, with steps from PET-MAD (96 atoms): 101 s on 8 vCPUs (AMD EPYC).", "r²SCAN relaxations and responses to fields and strains, for 1 phase, in our DFT code (96 atoms): 3,810 s on 16 vCPUs (Intel Xeon).", "the phases relaxed again in PBEsol, in our DFT code, with steps from PET-MAD (96 atoms): 63 s on 8 vCPUs (Intel Xeon).", "PBEsol relaxations and responses to fields and strains, for 1 phase, in our DFT code (96 atoms): 2,428 s on 16 vCPUs (AMD EPYC).", "the phases relaxed again in LDA, in our DFT code, with steps from PET-MAD (96 atoms): 392 s on 8 vCPUs (Intel Xeon).", "LDA relaxations and responses to fields and strains, for 1 phase, in our DFT code (96 atoms): 6,341 s on 16 vCPUs (Intel Xeon).", "HSE06 single points in our DFT code, with a search for lower electronic states (96 atoms): 12 s on one H100."]}